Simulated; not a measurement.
{"formula": "Ba5Ru2O9Br2", "space_group": "P6_3/mmc", "property": "orbital make-up of the electronic states", "method": {"name": "r²SCAN, with Löwdin's projections of the states", "program": "our DFT code", "known_error": "In our tests on 61 crystals, our DFT code and VASP agreed within 0.05 eV on a centre and 1 point on a share nine times in ten, but another choice of orbitals often changes a share by 10 to 60% of itself, and typically moves a centre by 0.1 eV, or by 0.3 for an early metal's d and 0.7 for a metal's p."}, "notes": ["Our DFT code projects the states on free atoms' orbitals, made orthogonal by Löwdin's method, and our own script averages over energy, so counts and shares are approximate.", "A shell's centre is the mean energy of the middle 80% of its filled states, over all its element's atoms, and its marks are the means around their 10% and 90% points. Its count includes its share of the bonds, so a formally empty shell has one too.", "What a shell has below the lowest energy that is counted, as in the 2s bands of N, O and F, is left out, so its count can be short.", "Energies are from the valence-band top, and states are counted down to −12 eV, or −17 for Ba 5p. A shell may have gaps between its marks, so its centre is a mean and needn't be a level. Weight in a distant band can pull a mark far out, and the centre too.", "The shares of the highest filled and the lowest empty state are means over any states that are degenerate with them. Those within 0.3 eV can differ, since a flatter band nearby can outweigh that state.", "The rest of the states lies in shells that aren't named, such as most elements' outer s, or in no orbital, as between the atoms. Most metals' empty p shells aren't projected on, so their neighbours' counts and shares take in part of that weight.", "The empty d shell of Ba is projected on for the shares, and not for the counts.", "The d shell of Ba is wide enough to take in part of the neighbours' states, so its weight in the filled states can be too high.", "These states are calculated without spin–orbit coupling, which would split Ba 5p and Br 4p.", "The remaining notes are on the crystal's structure and ground state.", "r²SCAN can choose the wrong magnetic order, or give one to a crystal that really has none."], "caution": "The crystal's structure or ground state is in some doubt; see the notes after the results.", "structure": {"cell": {"a": 5.847, "c": 25.781}, "sites": [["Ba", "2c", "1/3", "2/3", 0.25], ["Ba", "4f", "1/3", "2/3", 0.0873], ["Ba", "4f", "1/3", "2/3", 0.6735], ["Ru", "4e", 0, 0, 0.1955], ["O", "6h", 0.8493, 0.6986, 0.25], ["O", "12k", 0.1598, 0.3196, 0.1588], ["Br", "4f", "1/3", "2/3", 0.546]], "relaxed_in": "r²SCAN", "starting_structure": "a calculated one from the Materials Project"}, "values": {"filled_shells": {"Ba 5p": {"electrons_per_atom": 5.9, "centre_eV": -11.65, "lower_mark_eV": -12.1, "upper_mark_eV": -10.5}, "Ru 4d": {"electrons_per_atom": 5.6, "centre_eV": -4.05, "lower_mark_eV": -5.6, "upper_mark_eV": -0.1}, "O 2p": {"electrons_per_atom": 5.1, "centre_eV": -2.65, "lower_mark_eV": -5.2, "upper_mark_eV": -0.8}, "Br 4p": {"electrons_per_atom": 5.8, "centre_eV": -2.7, "lower_mark_eV": -3.2, "upper_mark_eV": -2.3}}, "shares_within_0.3_eV_of_the_valence_band_top_percent": {"O 2p": 51, "Ru 4d": 40, "Ba 5d": 5, "Br 4p": 1, "the rest": 3}, "shares_within_0.3_eV_of_the_conduction_band_bottom_percent": {"Ru 4d": 59, "O 2p": 31, "Ba 5d": 7, "the rest": 3}, "shares_of_the_highest_filled_state_percent": {"O 2p": 53, "Ru 4d": 40, "Ba 5d": 4, "the rest": 3}, "shares_of_the_lowest_empty_state_percent": {"Ru 4d": 61, "O 2p": 26, "Ba 5d": 9, "Br 4p": 1, "the rest": 4}}, "ground_state": {"method": "r²SCAN", "program": "our DFT code", "energy_above_hull_meV_per_atom": 0, "magnetic_order": "antiferromagnetic"}, "notes_on_the_results": {"notes": ["The highest energy at which Ba 5p holds most of the states is −11.06 eV, and the next band begins 5.35 eV above that.", "The remaining notes are on the crystal's structure and ground state.", "Against the structure on which the magnetic orders were first compared, the lowest one's relaxation shifts atoms by up to 0.13 Å.", "Without a U, the gap in r²SCAN of a compound with moments on an open d shell can be several times too narrow.", "The ground state leaves out spin–orbit coupling, which is strong on Ru, and can change or remove the moments, and with them the order and any gap."]}, "run_times": {"this_property": ["Our DFT code, r²SCAN single point with density of states, 2 runs (72 atoms, 45 k-points, 180-point k-mesh for the density of states, spin-polarised): 17 to 19 min each on 16 vCPUs (AMD EPYC).", "Of these, the runs added for the analysis of the shells (methods run: r²SCAN) used 5.0 vCPU-hours.", "Of these, the runs added for the analysis of the band edges (methods run: r²SCAN) used 4.5 vCPU-hours.", "A calculation may also rest on runs that weren't added for it."]}}